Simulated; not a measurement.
{"formula": "Mg3Ag2Al", "space_group": "P4/mmm", "property": "orbital make-up of the electronic states", "method": {"name": "r²SCAN, with Löwdin's projections of the states", "program": "our DFT code", "known_error": "In our tests on 61 crystals, our DFT code and VASP agreed within 0.05 eV on a centre and 1 point on a share nine times in ten, but another choice of orbitals often changes a share by 10 to 60% of itself, and typically moves a centre by 0.1 eV, or by 0.3 for an early metal's d and 0.7 for a metal's p."}, "notes": ["Our DFT code projects the states on free atoms' orbitals, made orthogonal by Löwdin's method, and our own script averages over energy, so counts and shares are approximate.", "A shell's centre is the mean energy of the middle 80% of its filled states, over all its element's atoms, and its marks are the means around their 10% and 90% points. Its count includes its share of the bonds, so a formally empty shell has one too.", "Energies are from the Fermi level, and states are counted down to −12 eV, or −17 for Al 3p. A shell may have gaps between its marks, so its centre is a mean and needn't be a level. Weight in a distant band can pull a mark far out, and the centre too.", "Densities of states are of both spins, and are converged to about 5%, except beside narrow peaks and in dips. Those at the Fermi level are averaged over about 0.1 eV, so beside a steep edge they take in its tail."], "caution": "Some of these results are doubtful; see the notes after them.", "structure": {"cell": {"a": 3.33, "c": 9.921}, "sites": [["Mg", "1a", 0, 0, 0], ["Mg", "2g", 0, 0, 0.3247], ["Ag", "2h", 0.5, 0.5, 0.1661], ["Al", "1d", 0.5, 0.5, 0.5]], "relaxed_in": "r²SCAN", "starting_structure": "a calculated one from the Alexandria database"}, "values": {"filled_shells": {"Ag 4d": {"electrons_per_atom": 9.9, "centre_eV": -5.49, "lower_mark_eV": -6.1, "upper_mark_eV": -4.8}, "Al 3p": {"electrons_per_atom": 3.1, "centre_eV": -3.04, "lower_mark_eV": -6.5, "upper_mark_eV": -0.7}}, "states_at_the_fermi_level_per_eV_per_atom": 0.26, "mean_states_per_eV_per_atom_in_ranges_from_the_fermi_level": {"−1.5 to 0 eV": 0.29, "−0.3 to 0 eV": 0.27, "0 to 0.3 eV": 0.28, "0 to 1.5 eV": 0.31}, "shares_at_the_fermi_level_percent": {"Al 3p": 24, "Ag 4d": 3, "the rest": 73}, "states_at_the_fermi_level_per_eV_per_atom_of_its_element": {"Ag 4d": 0.025, "Al 3p": 0.37}}, "ground_state": {"method": "r²SCAN", "program": "our DFT code", "energy_above_hull_meV_per_atom": 55, "magnetic_order": "none"}, "repeats": [{"of": "the analysis of the shells", "report": ["Our own script projected VASP's r²SCAN states of our DFT code's structure on free atoms' orbitals, made orthogonal by Löwdin's method, so counts and shares are approximate.", "Filled states per atom, of the shells that this analysis covers, with their centre, and in brackets their mean energies around the 10% and the 90% mark: Ag 4d, 9.9 electrons at −5.49 eV (−6.10 to −4.77); Al 3p, 3.1 electrons at −3.05 eV (−6.52 to −0.68).", "Energies are from the Fermi level, and states are counted down to −12 eV, or −17 for Al 3p. A shell may have gaps between its marks, and a little weight in a distant band can pull either one far out."]}, {"of": "the analysis of the Fermi level", "report": ["Our own script projected VASP's r²SCAN states of our DFT code's structure on free atoms' orbitals, made orthogonal by Löwdin's method, so counts and shares are approximate.", "States at the Fermi level, per eV and per atom of each element: Ag 4d 0.024 and Al 3p 0.367. So the states there are 3% Ag 4d, 24% Al 3p and 73% in other orbitals.", "All the states, of both spins, per eV and atom: 0.252 at the Fermi level. Below it they average 0.275 over 0.3 eV and 0.291 over 1.5 eV, and above it 0.281 and 0.308.", "Within 1.5 eV of the Fermi level, and averaged over about 0.1 eV, that density is highest (0.41) at the upper end of that range. It is lowest (0.25) at the Fermi level."]}], "notes_on_the_results": {"notes": ["Within 1.5 eV of the Fermi level the density of states, per eV and atom and averaged over about 0.1 eV, is highest (0.41) at the upper end of that range. Within 1.5 eV of the Fermi level it is lowest (0.26) at the Fermi level.", "The rest of the states lies in shells that aren't named, such as most elements' outer s, or in no orbital, as between the atoms. At the Fermi level it is so large that the named shells are a poor description. Most metals' empty p shells aren't projected on, so their neighbours' counts and shares take in part of that weight.", "The remaining notes are on the crystal's structure and ground state.", "The crystal lies 55 meV per atom above another structure of this formula, one built by analogy with a form of Mg₃Pt₂Al, in space group Fd-3m."]}, "run_times": {"this_property": ["Our DFT code, r²SCAN single point with density of states (6 atoms, 484 k-points, 2,800-point k-mesh for the density of states): 32 s on 4 vCPUs (Intel Xeon)."]}}